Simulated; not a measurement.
{"formula": "Ba2CaIn2As4", "space_group": "C2/m", "property": "Seebeck coefficient against doping and temperature", "of": {"carriers": "holes"}, "method": {"name": "Boltzmann equation at a constant relaxation time, on r²SCAN's bands with spin–orbit coupling and without rVV10", "program": "The DFT code and BoltzTraP2 26.3.1", "known_error": "In our tests on 18 doped crystals with gaps under 1 eV in r²SCAN, it missed 76 measured coefficients by 24 μV/K in the median, and nine in ten by under 100."}, "notes": ["BoltzTraP2 interpolated the bands from 473 k-points that symmetry leaves distinct, and misses further points near the edges by about 1 meV.", "The undoped values hang on the gap, and the coefficient above all on the assumption that electrons and holes have the same relaxation time. At 300 K they hold only for a perfect crystal, since a real one's defects can outnumber so few carriers.", "Each mass is that of one parabolic band with as many holes and the same conductivity or Seebeck coefficient. Those are of the holes alone, and count the undoped crystal's own among them.", "While one sign of carrier conducts, the coefficient depends on how the relaxation time changes with energy, and not on its length. The second set of values has scattering in proportion to the density of states, which in doped crystals missed measurements by more, nearly always falling short, and sometimes had the wrong sign.", "The highest power factor is sought among the dopings of 10¹⁷ to 10²¹ per cm³ that give the coefficient the carriers' own sign, and leave the Fermi level within 0.5 eV of the gap.", "Doping only moves the Fermi level in the static crystal's bands, which is crude at 10²¹ per cm³. Phonon drag and polarons are left out, and whether the crystal can be so doped or so heated isn't calculated."], "caution": "Some of these results are doubtful; see the notes after them.", "structure": {"cell": {"a": 16.334, "b": 4.285, "c": 7.789, "beta": 108.65}, "sites": [["Ba", "4i", 0.1224, 0, 0.5502], ["Ca", "2a", 0, 0, 0], ["In", "4i", 0.3339, 0, 0.0109], ["As", "4i", 0.2136, 0, 0.2073], ["As", "4i", 0.4827, 0, 0.2579]], "relaxed_in": "r²SCAN+rVV10", "starting_structure": "a calculated one from the Alexandria database"}, "values": {"net_doping_per_cm3": [1e+18, 1e+19, 1e+20, 1e+21], "seebeck_coefficient_microvolt_per_K": {"300 K": [569, 372, 185, 42], "600 K": [191, 443, 260, 84], "900 K": [-90, 159, 294, 115]}, "seebeck_coefficient_with_scattering_by_density_of_states_microvolt_per_K": {"300 K": [522, 324, 137, 29], "600 K": [-304, 333, 218, 56], "900 K": [-258, -177, 224, 85]}, "seebeck_coefficient_by_axis_microvolt_per_K": {"best conducting": {"300 K": [569, 372, 186, 41], "600 K": [506, 452, 259, 79], "900 K": [-376, 402, 296, 107]}, "second": {"300 K": [585, 388, 198, 58], "600 K": [-388, 386, 284, 129], "900 K": [298, -286, 290, 171]}, "third": {"300 K": [549, 351, 157, 32], "600 K": [-54, 395, 228, 76], "900 K": [-156, -20, 264, 120]}}, "conductivity_over_relaxation_time_1e18_per_ohm_m_s": {"300 K": [0.039, 0.39, 3.9, 32], "600 K": [0.074, 0.37, 3.6, 31], "900 K": [0.62, 0.63, 3.3, 28]}, "conductivity_over_relaxation_time_by_axis_1e18_per_ohm_m_s": {"best conducting": {"300 K": [0.1, 1.0, 10, 86], "600 K": [0.14, 0.94, 9.2, 79], "900 K": [0.97, 1.2, 8.4, 71]}, "second": {"300 K": [0.0084, 0.084, 0.88, 8.4], "600 K": [0.067, 0.097, 0.9, 9.5], "900 K": [0.74, 0.59, 1.0, 11]}, "third": {"300 K": [0.0081, 0.081, 0.75, 3.5], "600 K": [0.019, 0.061, 0.56, 3.5], "900 K": [0.16, 0.13, 0.47, 3.4]}}, "undoped_seebeck_coefficient_microvolt_per_K": {"300 K": -341, "600 K": -167, "900 K": -118}, "undoped_seebeck_coefficient_with_scattering_by_density_of_states_microvolt_per_K": {"300 K": -774, "600 K": -389, "900 K": -261}, "undoped_seebeck_coefficient_by_axis_microvolt_per_K": {"best conducting": {"300 K": -825, "600 K": -487, "900 K": -378}, "second": {"300 K": 222, "600 K": 254, "900 K": 272}, "third": {"300 K": -218, "600 K": -182, "900 K": -160}}, "undoped_conductivity_over_relaxation_time_1e18_per_ohm_m_s": {"300 K": 0.00028, "600 K": 0.077, "900 K": 0.64}, "undoped_conductivity_over_relaxation_time_by_axis_1e18_per_ohm_m_s": {"best conducting": {"300 K": 0.00041, "600 K": 0.12, "900 K": 1.0}, "second": {"300 K": 0.00033, "600 K": 0.091, "900 K": 0.71}, "third": {"300 K": 9.5e-05, "600 K": 0.024, "900 K": 0.17}}, "undoped_carriers_of_each_sign_per_cm3": {"300 K": 2000000000000000.0, "600 K": 6.4e+17, "900 K": 6.1e+18}, "fermi_level_below_the_valence_band_top_eV": {"300 K": [-0.11, -0.05, 0.02, 0.18], "600 K": [-0.26, -0.15, -0.02, 0.17], "900 K": [-0.31, -0.26, -0.09, 0.15]}, "conductivity_mass_in_electron_masses": {"300 K": [0.72, 0.72, 0.73, 0.87], "600 K": [0.78, 0.78, 0.79, 0.92], "900 K": [0.86, 0.86, 0.87, 1.0]}, "seebeck_mass_in_electron_masses": {"300 K": [1.8, 1.8, 1.8, 1.4], "600 K": [1.7, 1.7, 1.7, 1.5], "900 K": [1.6, 1.6, 1.6, 1.4]}, "highest_power_factor_over_relaxation_time_1e10_W_per_m_K2_s": {"300 K": 14, "600 K": 30, "900 K": 43}, "doping_at_that_power_factor_per_cm3": {"300 K": 2e+20, "600 K": 3e+20, "900 K": 5e+20}, "seebeck_coefficient_at_that_power_factor_microvolt_per_K": {"300 K": 135, "600 K": 164, "900 K": 171}, "gap_of_these_bands_eV": 0.48}, "ground_state": {"method": "r²SCAN+rVV10", "program": "dft", "energy_above_hull_meV_per_atom": 8, "magnetic_order": "none"}, "notes_on_the_results": {"notes": ["The undoped crystal's own electrons and holes change the coefficient by 10 μV/K or more up to 10¹⁹ per cm³ at 600 K and up to 10¹⁹ at 900 K, and the second set's often at heavier doping and lower temperature too. Those values, of which some even have their sign reversed, hang on the gap, and on giving electrons and holes the same relaxation time. r²SCAN usually makes a gap too narrow. HSE06 gives these bands a gap of 0.76 eV.", "The bands have a gap of 0.48 eV, against a gap of 0.48 eV without spin–orbit coupling.", "Within 0.3 eV of their top, the valence bands have maxima at the zone-boundary point k = (1, 0, 0) (one valley) and at the zone-boundary point k = (1, 0, −0.5) (one valley, 0.23 eV lower). Here k is in the reciprocal axes of the conventional cell. Valleys with a barrier of under 15 meV between them count as one.", "The values without an axis are for grains of all orientations side by side. In so low a symmetry the axes are the conductivity's principal ones, which are found anew at each doping and temperature. It can conduct under 5% as well along the third as it does at best, so the coefficient there is of little use, and a few carriers of the other sign can set it.", "The remaining notes are on the crystal's structure and ground state.", "In r²SCAN+rVV10, a gap as narrow as this crystal's is often half the real one, or less."]}, "run_times": {"this_property": ["r²SCAN single point, 2 runs (9 atoms): 9 s (36 k-points) and 17 s (160 k-points) on 4 vCPUs (AMD EPYC).", "r²SCAN single point with band energies (9 atoms, 96 k-points, bands at 178 k-points): 16 s on 16 vCPUs (AMD EPYC).", "r²SCAN single point with band energies (9 atoms, 96 k-points, bands at 40 k-points): 16 s on 4 vCPUs (AMD EPYC).", "r²SCAN+SOC single point with band energies, 3 runs (9 atoms, 80 k-points): from 29 s (bands at 50 k-points) to 99 s (bands at 193 k-points) on 16 vCPUs (Intel Xeon), summing to 3.5 min.", "BoltzTraP2, band interpolation and Boltzmann transport (9 atoms, 8 bands, 473 irreducible k-points): 4 s on 4 vCPUs (AMD EPYC).", "BoltzTraP2, band interpolation and search for valleys (9 atoms, 8 bands, 473 irreducible k-points): 4 s on 4 vCPUs (AMD EPYC).", "Together these used 64 vCPU-minutes."]}}